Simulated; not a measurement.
{"formula": "K2NpPuBr8", "space_group": "P-1", "property": "Bader charges", "method": {"name": "r²SCAN+U (U = 1 eV on Np and 1 eV on Pu), with Bader's analysis of the density", "program": "our DFT code", "known_error": "In our tests on over 100 crystals, our DFT code's and VASP's mean charges of an element differed by 0.01 e in the median, and by about 0.3 e at most, in perchlorates, where our DFT code's match a calculation with all the electrons."}, "notes": ["A Bader charge is not an oxidation state: in a salt it's usually smaller, and in an alloy it also counts how the atoms share the space.", "Our own script averages the atoms' charges, and gives any maximum of the density on a bond between two like atoms of a non-metal or metalloid to those atoms.", "The values leave out spin–orbit coupling.", "The remaining notes are on the crystal's structure and ground state.", "The ground state's moments on neptunium and plutonium are the spins alone, without the orbital moments that spin–orbit coupling brings. The real moments on neptunium and plutonium, and their order, may be quite different, or they may vanish.", "An order of f orbitals can distort a crystal far more here than it really does.", "r²SCAN+U can choose the wrong magnetic order, or give one to a crystal that really has none."], "caution": "The crystal's structure or ground state is in some doubt; see the notes after the results.", "structure": {"cell": {"a": 6.945, "b": 7.515, "c": 9.033, "alpha": 90.27, "beta": 90.51, "gamma": 91.96}, "sites": [["K", "2i", 0.499, 0.4982, 0.2508], ["Np", "1a", 0, 0, 0], ["Pu", "1b", 0, 0, 0.5], ["Br", "2i", 0.2266, 0.8636, 0.2519], ["Br", "2i", 0.2296, 0.8678, 0.75], ["Br", "2i", 0.2314, 0.3204, 0.996], ["Br", "2i", 0.2291, 0.317, 0.4989]], "relaxed_in": "r²SCAN+U (U = 1 eV on Np and 1 eV on Pu)", "starting_structure": "a calculated one from the Alexandria database"}, "values": {"mean_charges_e": {"K": 0.86, "Np": 2.02, "Pu": 1.97, "Br": -0.71}, "mean_basin_volumes_Å3": {"K": 22.5, "Np": 22.7, "Pu": 22.0, "Br": 45.1}}, "ground_state": {"method": "r²SCAN+U", "program": "our DFT code", "energy_above_hull_meV_per_atom": 61, "magnetic_order": "ferromagnetic", "kind_of_order_is_decided_in_this_method": false}, "notes_on_the_results": {"notes": ["The basins leave out 4% of the cell, where the density is under 0.001 electrons per bohr³.", "The remaining notes are on the crystal's structure and ground state.", "The magnetic order is undecided, since the lowest states are too close to rank with confidence."]}, "run_times": {"this_property": ["Our DFT code, r²SCAN+U single point with Bader charges (12 atoms, 96 k-points, spin-polarised): 86 s on 16 vCPUs (Intel Xeon)."]}}